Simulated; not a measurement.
{"formula": "CsEuVS4", "space_group": "P2_1/m", "property": "refractive index and optical absorption", "method": {"name": "r²SCAN+rVV10 by independent particles, moved to HSE06's gap, without excitons, local fields, phonons or spin–orbit coupling", "program": "dft", "known_error": "We have no test on magnets, and in our tests on 54 other crystals with direct gaps over 1.2 eV, it missed the refractive index measured below the gap by 3% on average."}, "notes": ["The onsets share the error of HSE06's gap. In our tests on three rock-salt chalcogenides of divalent europium, HSE06's gap was 1 to 1.5 eV narrower than the measured one, and we have no test on its other compounds.", "The remaining notes are on the crystal's structure and ground state.", "r²SCAN can make the volume of a compound of divalent Eu 5% too small.", "r²SCAN puts europium's filled 4f states too high, so the real gap may be much wider than r²SCAN's.", "r²SCAN+rVV10 can choose the wrong magnetic order, or give one to a crystal that really has none."], "caution": "Some of these results are doubtful; see the notes after them.", "structure": {"cell": {"a": 6.5, "b": 6.682, "c": 9.459, "beta": 109.22}, "sites": [["Cs", "2e", 0.214, 0.25, 0.4315], ["Eu", "2e", 0.2705, 0.25, 0.9589], ["V", "2e", 0.6981, 0.25, 0.8253], ["S", "2e", 0.8934, 0.25, 0.0571], ["S", "2e", 0.8987, 0.25, 0.6847], ["S", "4f", 0.5174, 0.0045, 0.2163]], "relaxed_in": "r²SCAN+rVV10", "starting_structure": "a guess, made by putting other elements into another crystal's structure, and relaxing or resizing it with learned potentials"}, "values": {"refractive_index_at_long_wavelengths": 2.52, "electronic_permittivity": 6.37, "refractive_index_at_589_nm": 2.21, "refractive_index_at_589_nm_by_polarisation": {"at 40° from a": 2.0, "along b": 2.28, "at 21° from c": 2.34}, "birefringence_at_long_wavelengths": 0.354, "birefringence_at_589_nm": 0.337, "abbe_number": null, "onset_of_direct_absorption_at_1_per_μm_eV": 1.31, "onset_above_band_gap_eV": 0.05, "onset_of_direct_absorption_at_10_per_μm_eV": 1.58, "direct_absorption_at_589_nm_per_μm": 3.5, "efficiency_of_an_ideal_solar_cell_0.5_μm_thick_by_direct_absorption_percent": 31.6}, "ground_state": {"method": "r²SCAN+rVV10", "program": "dft", "energy_above_hull_meV_per_atom": 0, "magnetic_order": "ferromagnetic", "kind_of_order_is_decided_in_this_method": false}, "notes_on_the_results": {"notes": ["Every transition is moved up by 1.09 eV, which makes the least direct gap 1.26 eV, as in HSE06. That is also its band gap.", "The transition across r²SCAN+rVV10's least direct gap, at Γ, is forbidden or nearly so: its Kane energy 2|p|²/m is under 0.01 eV. The first transition at that point whose mean Kane energy is 1 eV or more lies 2.78 eV higher.", "Some polarisation reaches 1 per μm at 1.30 eV, and at 1.45 eV all of them do, a spread of 0.15 eV. The first polarisation lies along b and the last nearly perpendicular to the ab plane, 90° apart.", "Up to 8 eV, the mean ε₂, smoothed by 0.1 eV, has 5 peaks, of which the lowest in energy and the most prominent are 5.5 at 1.7 eV, 2.0 at 2.4 eV, 6.5 at 4.9 eV and 5.5 at 5.7 eV.", "Light of 589 nm lies above the direct gap, so the index there is the real part of a complex one, which we haven't tested and which can change fast with the wavelength. The mean index rises by 0.2871 from 656 to 486 nm, for an Abbe number of 4.3, which doesn't count, since the crystal absorbs at or near those wavelengths.", "Sunlight (AM1.5G) offers 37.1 mA/cm² above the band gap of 1.26 eV, of which a film 500 nm thick on a mirror, with no reflection at its front, absorbs 35.6. With only the radiative loss of a perfect absorber with that gap, a film's efficiency would be 31.6%. That is as uncertain as the absorption near the edge.", "The shift exceeds the gap that it corrects, so the strength of the absorption near the edge is uncertain. Where that absorption is strong, the index is uncertain too, even at long wavelengths. In a magnet one shift for all transitions is crude, and those within an ion's own shell, which colour many such crystals, are missing. r²SCAN+rVV10 misplaces the f levels of Eu, so the transitions from or to them are unreliable.", "The remaining notes are on the crystal's structure and ground state.", "Learned potentials relaxed some other structures of this formula and put them higher, and DFT didn't calculate them, so one may still be lower.", "The magnetic order is undecided, since the lowest states are too close to rank with confidence."]}, "run_times": {"this_property": ["HSE06 single point with band energies (14 atoms, 24 k-points, bands at 5 k-points, spin-polarised): 39 s on 16 vCPUs (Intel Xeon).", "r²SCAN+rVV10 single point with independent-particle optics (14 atoms, 120 k-points, 60-point k-mesh for the optics, 174 bands, k·p interpolation between the k-points, spin-polarised): 73 s on 16 vCPUs (Intel Xeon).", "r²SCAN+rVV10 single point with independent-particle optics (14 atoms, 120 k-points, 1 k-point for the optics, 53 empty bands, spin-polarised): 2.3 min on 16 vCPUs (Intel Xeon).", "Together these used 67 vCPU-minutes."]}}